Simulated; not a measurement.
{"formula": "Ag2Cr2AsS6", "space_group": "C2/m", "property": "electric field gradients and quadrupole couplings", "method": {"name": "r²SCAN", "program": "our DFT code", "known_error": "In our tests on 74 crystals, none a known magnet or with a U, 83 quadrupole couplings lay typically 10% from the measured ones, but small ones can be far off, and in four salts with nearly degenerate d orbitals Fe's Mössbauer splittings were mostly 1.6 to 3 times too large."}, "notes": ["The gradients are for atoms at rest. Vzz is the tensor's principal value of largest size. A coupling is the size of eQVzz/h, for the isotope's tabulated quadrupole moment Q (Stone, IAEA, INDC(NDS)-0833, 2021). A site's number counts its element's sites in the structure's order.", "The gradients are those of the magnetic state, whose order, uneven filling of the orbitals or slight distortion can give a site a gradient or an asymmetry that the structure's symmetry forbids. Where it makes a site's atoms differ, the largest is given. An NQR line leaves out the hyperfine field of that order, which would split it.", "The remaining notes are on the crystal's structure and ground state.", "r²SCAN can choose the wrong magnetic order, or give one to a crystal that really has none."], "caution": "Some of these results are doubtful; see the notes after them.", "values": {"sites": {"Ag": {"Vzz_1e21_V_per_m2": -18.8, "asymmetry": 0.08}, "Cr": {"Vzz_1e21_V_per_m2": 2.03, "asymmetry": 0.47, "isotope": "53Cr", "quadrupole_coupling_size_MHz": 7.37, "highest_NQR_line_MHz": 3.82}, "As": {"Vzz_1e21_V_per_m2": -2.87, "asymmetry": 0.18, "Vzz_axis": "towards a neighbouring S", "isotope": "75As", "quadrupole_coupling_size_MHz": 21.6, "highest_NQR_line_MHz": 10.9}, "S1": {"Vzz_1e21_V_per_m2": 8.71, "asymmetry": 0.17, "isotope": "33S", "quadrupole_coupling_size_MHz": 14.6, "highest_NQR_line_MHz": 7.35}, "S2": {"Vzz_1e21_V_per_m2": -5.11, "asymmetry": 0.98, "isotope": "33S", "quadrupole_coupling_size_MHz": 8.57, "highest_NQR_line_MHz": 4.93}}}, "structure": {"cell": {"a": 6.128, "b": 10.544, "c": 6.986, "beta": 92.98}, "sites": [["Ag", "4g", 0, 0.1484, 0], ["Cr", "4h", 0, 0.3384, 0.5], ["As", "2c", 0, 0, 0.5], ["S", "4i", 0.3484, 0, 0.6888], ["S", "8j", 0.1605, 0.1715, 0.3155]], "relaxed_in": "r²SCAN", "starting_structure": "a calculated one from the Alexandria database"}, "ground_state": {"method": "r²SCAN", "program": "our DFT code", "energy_above_hull_meV_per_atom": 38, "magnetic_order": "antiferromagnetic"}, "repeats": [{"of": "a calculation of field gradients", "report": ["Electric field gradients at As, by VASP in r²SCAN, for the crystal at rest. Vzz is the tensor's principal value of largest size, in 10²¹ V/m², and η its asymmetry. C_Q is the size of eQVzz/h, for ⁷⁵As, which has spin 3/2 and Q = +311 mb. Every atom is held where it was in our DFT code's calculation of the field gradients.", "As: Vzz = −2.68 towards a neighbouring S and η = 0.23, so ⁷⁵As has C_Q = 20.2 MHz and its NQR line at 10.2 MHz.", "Vzz at other sites: Ag −18.8, Cr +2.07, S1 +8.66, S2 +5.12 (with η = 0.95, so of unsure sign).", "In our tests in r²SCAN, gradients of over 10²¹ V/m² differed between the two codes by 2.5% in the median, and by 14% or more at one site in ten.", "The number of sites follows from the structure, which the repeat holds, so it isn't checked."]}], "notes_on_the_results": {"notes": ["By Löwdin's projections, As's p orbital along the axis of Vzz holds 0.89 electrons, and the two across it 0.86 each on average. These counts move charge from anions to cations, so they compare only between sites with like neighbours, and to about 0.03 electron. In our tests an imbalance of under 0.2 electron followed the gradient poorly.", "Where the asymmetry is near 1, Vzz's sign and axis say little.", "The remaining notes are on the crystal's structure and ground state.", "Without a U, the gap in r²SCAN of a compound with moments on an open d shell can be several times too narrow."]}, "run_times": {"this_property": ["Our DFT code, r²SCAN single point with electric field gradients (22 atoms, 96 k-points, spin-polarised): 25 s on 16 vCPUs (AMD EPYC).", "Our DFT code, r²SCAN single point (22 atoms, 96 k-points, spin-polarised): 38 s on 16 vCPUs (AMD EPYC).", "Together these used 17 vCPU-minutes."]}}